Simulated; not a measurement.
{"formula": "BaMnO3", "space_group": "P6_3/mmc", "property": "refractive index and optical absorption", "method": {"name": "r²SCAN+U by independent particles, moved to HSE06's gap, without excitons, local fields, phonons or spin–orbit coupling", "program": "dft", "known_error": "We have no test on magnets, and in our tests on 54 other crystals with direct gaps over 1.2 eV, it missed the refractive index measured below the gap by 3% on average."}, "notes": ["In a magnet one shift for all transitions is crude, and those within an ion's own shell, which colour many such crystals, are missing.", "The onsets share the error of HSE06's gap. In our tests on 44 magnetic insulators of 3d metals, HSE06 missed the measured gap, mostly an edge of absorption, by 0.7 eV on average, and was usually too wide.", "The remaining notes are on the crystal's structure and ground state.", "In our tests on oxides, the gap in r²SCAN with a U missed measured ones by 0.5 eV on average, and was about as often too wide as too narrow.", "r²SCAN+U can choose the wrong magnetic order, or give one to a crystal that really has none."], "values": {"refractive_index_at_long_wavelengths": 2.32, "electronic_permittivity": 5.4, "refractive_index_at_589_nm": 2.45, "refractive_index_at_589_nm_by_polarisation": {"across c": 2.4, "along c": 2.56}, "birefringence_at_long_wavelengths": 0.127, "birefringence_at_589_nm": 0.159, "abbe_number": 13, "onset_of_direct_absorption_at_1_per_μm_eV": 3.57, "onset_above_band_gap_eV": 0.19, "onset_of_direct_absorption_at_10_per_μm_eV": 3.68, "direct_absorption_at_589_nm_per_μm": 0, "efficiency_of_an_ideal_solar_cell_0.5_μm_thick_by_direct_absorption_percent": 1.0}, "structure": {"cell": {"a": 5.647, "c": 9.227}, "sites": [["Ba", "2a", 0, 0, 0], ["Ba", "2c", "1/3", "2/3", 0.25], ["Mn", "4f", "1/3", "2/3", 0.6124], ["O", "6g", 0.5, 0, 0], ["O", "6h", 0.8118, 0.6236, 0.25]], "relaxed_in": "r²SCAN+U (U = 1.7 eV on Mn)", "starting_structure": "a calculated one from the Materials Project"}, "ground_state": {"method": "r²SCAN+U", "program": "dft", "energy_above_hull_meV_per_atom": 10, "magnetic_order": "antiferromagnetic"}, "notes_on_the_results": {"notes": ["Every transition is moved up by 1.16 eV, which makes the least direct gap 3.38 eV, as in HSE06. That is also its band gap.", "The transition across r²SCAN+U's least direct gap, at Γ, is forbidden or nearly so: its Kane energy 2|p|²/m is under 0.01 eV. The first transition at that point whose mean Kane energy is 1 eV or more lies 0.22 eV higher.", "The polarisations' onsets lie close together: their spread, from where one reaches 1 per μm to where all do, is 0.02 eV.", "Up to 10 eV, the mean ε₂, smoothed, has 5 peaks, of which the lowest in energy and the most prominent are 6.7 at 4.0 eV, 8.2 at 5.4 eV, 6.0 at 7.0 eV and 2.8 at 9.1 eV.", "The remaining notes are on the crystal's structure and ground state.", "The crystal lies 10 meV per atom above another structure of this formula, a measured one (COD 4002228) in space group P6_3/mmc too but with its atoms arranged differently."]}, "run_times": {"this_property": ["HSE06 single point with band energies (20 atoms, 48 k-points, bands at 5 k-points, spin-polarised): 91 s on 16 vCPUs (AMD EPYC).", "r²SCAN+U single point with independent-particle optics, 2 runs (20 atoms, 196 k-points, spin-polarised): 41 s (1 k-point for the optics, 69 empty bands) and 10 min (97 empty bands) on 16 vCPUs (AMD EPYC).", "Together these used 3.3 vCPU-hours."]}}